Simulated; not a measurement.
{"formula": "SmAlO3", "space_group": "Pnma", "property": "lattice thermal conductivity", "of": {"temperature_K": 600}, "method": {"name": "the phonons' Boltzmann equation with three-phonon, four-phonon and isotope scattering, and wave-like tunnelling between branches, on forces from r²SCAN", "program": "Our DFT code, phono3py 4.13 and FourPhonon 1.3, with our own scripts for the force constants", "known_error": "In our test of r²SCAN near 300 K on 7 crystals with such strongly damped phonons, it was typically a factor of 1.4 from the measured value, and mostly too low."}, "notes": ["The conductivity is a mean over directions, for the perfect lattice as it is at 0 K, whether or not that survives to this temperature.", "The force constants were fitted to the forces in 70 randomly displaced supercells, with Born charges found by perturbation theory in our DFT code with r²SCAN.", "The strongest bonds set the cubic forces' share, which says little of a loosely held atom.", "The carriers' medians are weighted by the heat that each mode carries, and that of the free path needn't be the product of the other two. These medians follow whichever modes still carry the heat, so more scattering can raise them.", "Branches are counted from the lowest at each wavevector.", "The phonons' mesh has 405 wavevectors, and a listed mode's share of the heat is that of all its equivalent wavevectors together. The modes nearest Γ also stand for the longer waves that the mesh misses, so their shares, and those of the lowest frequencies, depend on the mesh.", "Tunnelling between branches is in the conductivity, and is left out of the shares of the heat and of the medians.", "The 4f levels of Sm, which scatter phonons and hold heat in a real crystal, are left out.", "An element's sites are numbered in the order in which the structure lists them.", "Wavevectors q are in the reciprocal axes of the conventional cell.", "Our tests of these vibrations against measurement had no crystal with a partly filled 4f shell in the core.", "The remaining notes are on the crystal's structure and ground state.", "Sm is calculated as trivalent, with its 4f electrons held in the core, so their moment and levels are left out. Its PAW file is pslibrary's, regenerated with an added f projector that was set by agreement with VASP.", "Sm's empty 4f level may really lie below the conduction band, and narrow the gap.", "The gap in r²SCAN is usually too narrow, unless a real 4f level lies inside it."], "caution": "Some of these results are doubtful; see the notes after them.", "structure": {"cell": {"a": 5.291, "b": 7.47, "c": 5.283}, "sites": [["Sm", "4c", 0.0292, 0.25, 0.4927], ["Al", "4a", 0, 0, 0], ["O", "4c", 0.4896, 0.25, 0.568], ["O", "8d", 0.2229, 0.5364, 0.7237]], "relaxed_in": "r²SCAN", "starting_structure": "a measured one from the Crystallography Open Database"}, "values": {"conductivity_W_per_m_K": 4.6, "conductivity_by_axis_W_per_m_K": {"a": 4.6, "b": 4.2, "c": 5.0}, "isotopically_pure_conductivity_W_per_m_K": 4.6, "conductivity_in_100_nm_grains_W_per_m_K": 3.7, "conductivity_by_axis_within_one_100_nm_grain_W_per_m_K": {"a": 3.8, "b": 3.5, "c": 3.9}, "frequency_below_which_heat_is_carried_in_100_nm_grains_cm-1": {"50%": 101, "90%": 537}, "percent_of_heat_by_the_lowest_three_branches_in_100_nm_grains": 48, "lattice_thermal_diffusivity_mm2_per_s": 1.3, "isochoric_heat_capacity_MJ_per_m3_K": 3.64, "heat_carriers": {"median_free_path_nm": 15, "median_speed_km_per_s": 3.3, "median_lifetime_ps": 5.1, "percent_of_heat_capacity_that_carries_half_the_heat": 0.69}, "frequency_below_which_heat_is_carried_cm-1": {"50%": 74, "90%": 501}, "percent_of_heat_by_frequency_cm-1": {"0 to 100": 61, "100 to 200": 6, "200 to 300": 7, "300 to 400": 8, "400 to 500": 8, "500 to 600": 7, "over 600": 3}, "percent_of_heat_by_branch": {"1": 16, "2": 28, "3": 16, "4": 2, "5": 1, "6": 1, "7 to 60": 36}, "modes_that_carry_the_most_heat": [{"branch": 3, "at": "q = (0, 0, 1/9)", "equivalent_wavevectors": 2, "frequency_cm-1": 51, "speed_km_per_s": 6.9, "lifetime_ps": 24, "percent_of_heat": 5.1}, {"branch": 2, "at": "q = (1/9, 0, 0)", "equivalent_wavevectors": 2, "frequency_cm-1": 32, "speed_km_per_s": 4.4, "lifetime_ps": 45, "percent_of_heat": 3.8}, {"branch": 2, "at": "q = (0, 0, 1/9)", "equivalent_wavevectors": 2, "frequency_cm-1": 32, "speed_km_per_s": 4.4, "lifetime_ps": 40, "percent_of_heat": 3.3}, {"branch": 3, "at": "q = (1/9, 0, 1/9)", "equivalent_wavevectors": 4, "frequency_cm-1": 65, "speed_km_per_s": 6.1, "lifetime_ps": 9.8, "percent_of_heat": 2.9}, {"branch": 2, "at": "q = (1/9, 0, 1/9)", "equivalent_wavevectors": 4, "frequency_cm-1": 44, "speed_km_per_s": 4.1, "lifetime_ps": 21, "percent_of_heat": 2.8}, {"branch": 2, "at": "q = (0, 1/5, 0)", "equivalent_wavevectors": 2, "frequency_cm-1": 40, "speed_km_per_s": 4.2, "lifetime_ps": 20, "percent_of_heat": 2.1}, {"branch": 3, "at": "q = (0, 1/5, 0)", "equivalent_wavevectors": 2, "frequency_cm-1": 59, "speed_km_per_s": 5.9, "lifetime_ps": 10.0, "percent_of_heat": 2.1}, {"branch": 2, "at": "q = (1/9, 1/5, 1/9)", "equivalent_wavevectors": 8, "frequency_cm-1": 52, "speed_km_per_s": 3.3, "lifetime_ps": 10, "percent_of_heat": 1.7}], "heat_capacity_weighted_anharmonic_linewidth_percent_of_frequency": 4.2, "cubic_forces_at_classical_thermal_displacements_percent_of_harmonic": 16, "four_phonon_percent_of_heat_carrying_phonons_scattering": 11, "tunnelling_percent_of_conductivity": 21}, "ground_state": {"method": "r²SCAN", "program": "our DFT code", "energy_above_hull_meV_per_atom": 0, "magnetic_order_without_4f_moments": "none"}, "notes_on_the_results": {"notes": ["The conductivity would be 10% higher without four-phonon scattering, and 1% lower in the relaxation-time approximation.", "Our own correction for the longest sound waves, which phono3py's mesh samples poorly, gives 12% of the conductivity.", "The grains' walls are taken to scatter every phonon. The conductivity in grains includes 0.98 W/(m K) of tunnelling, which was calculated again with the walls' scattering added to the modes' widths. The values by axis within one grain include tunnelling.", "Tunnelling isn't calculated again for the mean values without four-phonon scattering and with one isotope of each element, but is held at 0.98 W/(m K).", "By the fitted force constants, the lowest optical mode at Γ is 83 cm⁻¹, moving the atoms mostly along a, with 88% of its kinetic energy on Sm and 12% on O (12% on O2); and the lowest mode of the waves that double the cell, at q = (0, 1/2, 0), is 70 cm⁻¹, moving the atoms mostly along a, with 85% of its kinetic energy on Sm and 12% on O (12% on O2). A mode can be low because its atoms are heavy, so these shares needn't show which atom is held most loosely.", "At 600 K its phonons are strongly damped. Heat then also shifts their frequencies, which is left out, and can change the value by a third or more.", "A separate calculation of its harmonic spectrum, by frozen waves, found no imaginary mode at its own wavevectors."]}, "run_times": {"this_property": ["Drawing of randomly displaced supercells: 2 s on 4 vCPUs (AMD EPYC).", "Our DFT code, r²SCAN single point, 70 runs: from 9 s (80 atoms, 4 k-points) to 26 s (100 atoms, 2×2×2 k-mesh) on 16 vCPUs, summing to 16 min.", "Our DFT code, r²SCAN single point, 4 runs (60 atoms, 6 k-points): 20 to 22 s each on 4 vCPUs (AMD EPYC), summing to 85 s.", "Our DFT code, r²SCAN DFPT permittivity and Born charges with their ground state (20 atoms, 54 k-points): 36 s on 16 vCPUs (AMD EPYC).", "phono3py and FourPhonon, phonon Boltzmann transport with three-phonon scattering and randomly sampled four-phonon processes, after a fit of force constants to given forces (20 atoms, 405 three-phonon q-points): 5.6 min on 16 vCPUs (Intel Xeon).", "Together these used 6.0 vCPU-hours."]}}